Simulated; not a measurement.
{"formula": "Sr2MgIrO6", "space_group": "I4/m", "property": "Bader charges", "method": {"name": "r²SCAN, with Bader's analysis of the density", "program": "our DFT code", "known_error": "In our tests on over 100 crystals, our DFT code's and VASP's mean charges of an element differed by 0.01 e in the median, and by about 0.3 e at most, in perchlorates, where our DFT code's match a calculation with all the electrons."}, "notes": ["A Bader charge is not an oxidation state: in a salt it's usually smaller, and in an alloy it also counts how the atoms share the space.", "Our own script averages the atoms' charges, and gives any maximum of the density on a bond between two like atoms of a non-metal or metalloid to those atoms.", "The values leave out spin–orbit coupling.", "The remaining notes are on the crystal's structure and ground state.", "The magnetic orders were compared without spin–orbit coupling, which is strong on Ir, and can change which is lowest.", "r²SCAN can choose the wrong magnetic order, or give one to a crystal that really has none."], "caution": "The crystal's structure or ground state is in some doubt; see the notes after the results.", "structure": {"cell": {"a": 5.554, "c": 7.935}, "sites": [["Sr", "4d", 0, 0.5, 0.25], ["Mg", "2a", 0, 0, 0], ["Ir", "2b", 0, 0, 0.5], ["O", "4e", 0, 0, 0.2575], ["O", "8h", 0.2241, 0.2913, 0]], "relaxed_in": "r²SCAN", "starting_structure": "a calculated one from the Open Quantum Materials Database"}, "values": {"mean_charges_e": {"Sr": 1.64, "Mg": 1.77, "Ir": 2.28, "O": -1.22}, "mean_basin_volumes_Å3": {"Sr": 15.7, "Mg": 4.4, "Ir": 10.1, "O": 12.7}}, "ground_state": {"method": "r²SCAN", "program": "our DFT code", "energy_above_hull_meV_per_atom": 0, "magnetic_order": "antiferromagnetic", "kind_of_order_is_decided_in_this_method": false}, "notes_on_the_results": {"notes": ["The remaining notes are on the crystal's structure and ground state.", "The crystal's relaxation began in space group R-3 with 10 atoms in the primitive cell, and didn't keep that symmetry, though it ended within 0.03 Å of some that it had lacked.", "The magnetic order is undecided, since the states that were compared may fill their orbitals differently.", "Without a U, the gap in r²SCAN of a compound with moments on an open d shell can be several times too narrow."]}, "run_times": {"this_property": ["Our DFT code, r²SCAN single point with Bader charges (20 atoms, 150 k-points, spin-polarised): 66 s on 16 vCPUs (AMD EPYC)."]}}